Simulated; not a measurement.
{"subject": "Segregation of Si in place of Ni to the coincidence interface of Pnma NiSi(010) with Ta-terminated WC-type TaN(0001)", "series": ["Guests in place of Ni at the coincidence interface of Pnma NiSi(010) with Ta-terminated WC-type TaN(0001), in which the guest changes", "Si in place of Ni at the interfaces of NiSi (MnP type), in which the other material or the faces that meet changes"], "method": "Plane-wave PAW r²SCAN, at a cutoff of 510 eV, with no spin–orbit coupling, zero-point energy or entropy. The periodic cell has 277 sites and one guest for every 1.42 nm² of the interface, 7.6 Å from its images. Its size is fixed, and its second interface, whose atoms are held, is 12.4 Å away across the NiSi. The learned potential PET-MAD proposed forms at the interface from 97 starts. r²SCAN relaxed 6 of those forms, mostly the likeliest to be lowest. The perfect crystal, in a cell of 96 sites, was searched likewise. A guest beside a vacancy wasn't tried, and a large one may lie lower there. Nor was it tried on the sites of the TaN or inside that, where it may lie lower. Relaxations ran to 0.015 eV/Å, looser than the program's default, on 3 k-points with a Gaussian smearing of 0.25 eV. Each energy is a single point on 19 k-points, at a smearing of 0.15 eV, with a search for lower electronic states, extrapolated to no smearing. In those the program solves a few k-points and interpolates to the rest, which isn't its default, and the search's trials take a coarser mesh. The other cells' meshes are about as dense. The other methods are such single points on r²SCAN's lowest structures, scaled to their own volume of NiSi: PBEsol (480 eV, lengths × 0.9978) and RPBE (480 eV, lengths × 1.0162). Neighbours are an element's atoms up to 1.25 times as far as its nearest. A segregation energy is a form's energy less that of the guest's lowest form in the perfect crystal, so a negative one means that the interface binds it. Whether the guest would dissolve or precipitate isn't tested.", "known_errors": "In our tests on 6 cases at interfaces, twice the area moved the lowest segregation energy by 0.04 eV on average (8% of the mean size, and at most 0.11 eV), and the change in the work of separation by 0.07 eV on average (8% of the mean size, and at most 0.18 eV). Harder searches on other potentials found a form over 0.05 eV lower, in the bulk or at the interface, in none of 20 random cases, and on the faces in 4 of 20. None of those tests had a compound wire or SiO2. ", "lab_check": "Too few measurements could be compared to pass or fail our segregation energies at interfaces. Against the only one, a loosely measured enthalpy at Al's interface with Al₂O₃, r²SCAN bound the guest too weakly, by 57% of the measured size.", "clean_interface": {"method": "r²SCAN", "surface_cells_of_wire_and_partner": [5, 19], "angle_between_their_shortest_lattice_vectors_deg": 7.4, "wire_strain_percent": 0, "partner_principal_strains_percent": [3.5, -3.0], "wire_thickness_A": 12.4, "partner_thickness_A": 10.9, "wire_atoms_in_a_full_layer": 20, "wire_atoms_added_at_the_interface": 4, "wires_outer_layers": [{"atoms": 24, "spacing_from_the_partners_first_layer_A": 2.2}], "pairs_across_the_interface": {"Ni-N": {"shortest_A": 3.49}, "Ni-Ta": {"shortest_A": 2.49, "within_3.53_A": {"pairs_per_nm2": 27.4, "mean_A": 2.88}}, "Si-N": {"shortest_A": 3.63}, "Si-Ta": {"shortest_A": 2.53, "within_3.37_A": {"pairs_per_nm2": 25.3, "mean_A": 2.79}}}, "work_of_separation_J_m2": 4.55, "parted_face": "The faces keep the interface's own arrangement or number of atoms, so they aren't both perfect.", "work_of_adhesion_against_a_perfect_face_J_m2": 4.51, "work_of_parting_one_layer_within_the_wire_J_m2": 3.08, "found_by": "learned potentials' searches over translations and the number of the wire's formula units, with the lowest forms relaxed in r²SCAN. The orientation and termination were chosen, and the interface was kept sharp.", "antisites": "The clean interface already has Si near a site of the crystal's Ni (1.1 Å from the plane). Sites here are named by their atoms in the clean cell. So a guest or vacancy in such an atom's place is really on the other sublattice, and its binding includes that antisite's removal, while the other element in its place restores the crystal's order."}, "in_the_perfect_crystal": [{"form": "in place of Ni", "r²SCAN": {"site_without_the_guest": {"neighbours": "6 Si at a mean 2.34 Å and 4 Ni at a mean 2.67 Å", "Voronoi_volume_A3": 11.5}, "guest_to_neighbours_A": {"Si": [2.39, 2.39, 2.4, 2.49, 2.53, 2.53], "Ni": [2.51, 2.58, 2.73, 2.73]}, "guest_Voronoi_volume_A3": 12.6, "largest_move_of_the_host_A": 0.18, "guest_Bader_charge_e": 0.15}}], "at_the_interface": [{"form": "in place of Ni, 1.1 Å from the plane", "such_places_per_nm2": 0.7, "r²SCAN": {"site_without_the_guest": {"neighbours": "3 Si at a mean 2.31 Å, 3 Ni at a mean 2.52 Å and 3 Ta at a mean 2.80 Å", "Voronoi_volume_A3": 12.6}, "guest_to_neighbours_A": {"Ni": [2.33, 2.38, 2.58], "Si": [2.42, 2.51, 2.51], "Ta": [2.6, 2.68, 3.21]}, "guest_Voronoi_volume_A3": 13.3, "largest_move_of_the_host_A": 0.29, "guest_Bader_charge_e": -0.19, "segregation_energy_eV": -2.39}}, {"form": "in place of Ni, 1.2 Å from the plane (the roomiest site)", "such_places_per_nm2": 0.7, "r²SCAN": {"site_without_the_guest": {"neighbours": "4 Si at a mean 2.39 Å, 3 Ni at a mean 2.58 Å and 3 Ta at a mean 2.85 Å", "Voronoi_volume_A3": 13.2}, "guest_to_neighbours_A": {"Ni": [2.27, 2.48, 2.63], "Si": [2.54, 2.56, 2.6, 2.68], "Ta": [2.75, 2.86, 2.94]}, "guest_Voronoi_volume_A3": 13.9, "largest_move_of_the_host_A": 0.23, "guest_Bader_charge_e": -0.1, "segregation_energy_eV": -2.05}}, {"form": "in place of Ni, 1.1 Å from the plane", "such_places_per_nm2": 0.7, "r²SCAN": {"site_without_the_guest": {"neighbours": "4 Si at a mean 2.35 Å, 3 Ni at a mean 2.57 Å and 3 Ta at a mean 2.85 Å", "Voronoi_volume_A3": 12.5}, "guest_to_neighbours_A": {"Ni": [2.26, 2.44, 2.64], "Si": [2.38, 2.45, 2.46, 2.77], "Ta": [2.61, 2.75, 3.14]}, "guest_Voronoi_volume_A3": 13.1, "largest_move_of_the_host_A": 0.24, "guest_Bader_charge_e": -0.18, "segregation_energy_eV": -1.7}}, {"form": "in place of Ni, 1.2 Å from the plane", "such_places_per_nm2": 0.7, "r²SCAN": {"site_without_the_guest": {"neighbours": "5 Si at a mean 2.42 Å, 3 Ni at a mean 2.63 Å and 3 Ta at a mean 2.95 Å", "Voronoi_volume_A3": 12.7}, "guest_off_that_site_A": 0.45, "guest_to_neighbours_A": {"Ni": [2.35, 2.5, 2.57], "Si": [2.42, 2.56, 2.69, 2.9], "Ta": [2.66, 2.73, 2.95]}, "guest_Voronoi_volume_A3": 14.3, "largest_move_of_the_host_A": 0.75, "guest_Bader_charge_e": -0.17, "segregation_energy_eV": -1.69}}, {"form": "in place of Ni, 1.0 Å from the plane", "such_places_per_nm2": 0.7, "r²SCAN": {"site_without_the_guest": {"neighbours": "3 Si at a mean 2.21 Å, 4 Ni at a mean 2.56 Å and 2 Ta at a mean 2.54 Å", "Voronoi_volume_A3": 11.6}, "guest_off_that_site_A": 0.98, "guest_to_neighbours_A": {"Ni": [2.31, 2.38, 2.42], "Si": [2.57, 2.61, 2.62, 2.83], "Ta": [2.64, 2.66, 2.85]}, "guest_Voronoi_volume_A3": 13.3, "largest_move_of_the_host_A": 1.39, "guest_Bader_charge_e": -0.22, "segregation_energy_eV": -1.64}}, {"form": "in place of Ni, 0.9 Å from the plane (the tightest site)", "such_places_per_nm2": 0.7, "r²SCAN": {"site_without_the_guest": {"neighbours": "3 Si at a mean 2.22 Å, 4 Ni at a mean 2.52 Å and 3 Ta at a mean 2.66 Å", "Voronoi_volume_A3": 11.2}, "guest_to_neighbours_A": {"Ni": [2.24, 2.37, 2.39, 2.56], "Si": [2.32, 2.39, 2.5], "Ta": [2.55, 2.56, 2.89]}, "guest_Voronoi_volume_A3": 11.4, "largest_move_of_the_host_A": 0.21, "guest_Bader_charge_e": -0.22, "segregation_energy_eV": -1.42}}], "lowest_form": {"segregation_energy_eV": {"r²SCAN": -2.39, "PBEsol": -2.36, "RPBE": -2.13}, "agreement": "The methods agree on the sign. In r²SCAN, PBEsol and RPBE the interface binds the guest. They span 0.26 eV, or 11% of the largest."}, "cohesion": {"method": "The cell is parted between its two materials by 13 Å of vacuum, with a dipole correction, and relaxed. The change in the work of separation is the guest's energy on the faces less that in its lowest form at the interface (Rice and Wang's measure), so a positive one strengthens it and a negative one embrittles it. This is ideal brittle parting, with no plasticity, and it matters only as far as the guest gathers there. r²SCAN relaxed 10 forms on the faces, all but one from the potential. The two materials stay joined at the cell's second interface.", "lab_check": "This sort missed its lab check, of the sign of a guest's effect on adhesion. With the guest in the lowest form that counted on either face, r²SCAN (in some cases r²SCAN+rVV10) had the right sign in 12 of 13 cases where it lowers a measured adhesion, and in 6 of 11 where it raises one (3 of 11 before we found values on oxides' faces unsound, and stopped counting them). With the guest kept on the wire's face those were 9 of 13 and 9 of 11. Most of the measurements are loose, and a bare face can be far more reactive than a real one.", "doubts": ["Some of these results are doubtful; see the notes after them."], "with_the_guest_on_the_face_of_the_wire": {"form": "1.1 Å beyond the outermost plane of the face of NiSi, with one Ni site left empty 2.1 Å away", "r²SCAN": {"site_without_the_guest": {"neighbours": "3 Si at a mean 2.20 Å and 4 Ni at a mean 2.52 Å"}, "guest_off_that_site_A": 2.14, "guest_to_neighbours_A": {"Ni": [2.23, 2.39], "Si": [2.27, 2.44]}, "largest_move_of_the_host_A": 0.27, "guest_Bader_charge_e": 0.2, "change_in_work_function_eV": -0.01, "segregation_energy_eV": -2.98}, "change_in_work_of_separation_eV_per_guest": {"r²SCAN": -0.59, "PBEsol": -0.46, "RPBE": -0.48}, "at_this_coverage": {"r²SCAN": {"J_m2": -0.07, "percent_of_the_clean_work": -1.5}}, "agreement": "The methods agree on the sign. In r²SCAN, PBEsol and RPBE it lowers the work of this parting, which isn't the easiest. They span 0.13 eV, or 22% of the largest."}, "with_the_guest_on_the_face_of_the_other_material": {"form": "1.9 Å beyond the outermost plane of the face of TaN, with one Ni site left empty on the other face", "r²SCAN": {"site_without_the_guest": {"neighbours": "3 Si at a mean 2.20 Å and 4 Ni at a mean 2.52 Å"}, "guest_to_neighbours_A": {"Ta": [2.56, 2.57, 2.6], "N": [3.37]}, "largest_move_of_the_host_A": 0.2, "guest_Bader_charge_e": -0.73, "change_in_work_function_eV": 0.05, "segregation_energy_eV": -3.39}, "change_in_work_of_separation_eV_per_guest": {"r²SCAN": -1.0, "PBEsol": -0.78}, "at_this_coverage": {"r²SCAN": {"J_m2": -0.11, "percent_of_the_clean_work": -2.5}}}, "notes_on_the_results": {"doubts": ["In r²SCAN, on the faces, the cell without the guest is magnetic, which may be an artefact.", "The clean NiSi parts more easily within itself, so this isn't where the joint would break, and its own atoms may also gain by staying on the other face."]}}, "structure": {"about": "The lowest form at the interface, relaxed in r²SCAN, in Å, from the guest outwards. The interface is normal to z.", "cell": [[5.11, 5.57, 0.0], [-15.33, 11.14, 0.0], [-0.8, 1.39, 23.283]], "atoms": "Si 0.00 0.00 0.00; Ni 2.03 -1.12 -0.20; Ni -2.12 1.08 0.17; Si 0.26 -1.44 -1.93; Si 1.05 2.28 0.13; Si -1.32 -2.14 -0.09; Ni -0.62 1.82 -1.72; Ta -1.36 -0.14 2.22; Ta 1.61 0.25 2.12; Si -2.43 0.36 -1.93; Ta 0.54 -2.38 2.08; Ni 3.16 1.25 0.06; Ta -0.30 2.54 2.24; Si 2.83 0.30 -1.99; Ni -3.32 -1.05 -0.19; Si -1.60 3.25 0.07; Ni -0.82 -0.21 -3.54; Ni 1.93 2.57 -1.91; N 0.02 0.89 3.64; Si 0.88 1.28 -3.47; Ni 1.82 -3.06 -2.00; Ni -0.68 -3.58 -1.96; Ni 1.75 -0.91 -3.66; N -1.04 -1.75 3.65; Si 0.65 -4.13 -0.08; Ta -2.46 -2.70 2.22; N 1.92 -1.42 3.59; Si 4.29 -0.77 0.01; Si 0.14 4.06 -1.77; Si -4.37 1.19 0.01; Si 3.07 -3.33 -0.07; Ni -3.38 2.54 -1.67; Ta -3.23 2.36 2.18; Ta 3.50 -2.09 2.15; Si -1.67 -2.39 -3.61; N -2.94 0.63 3.64; Ta -4.27 -0.36 2.19; N 3.00 1.20 3.63; Si -1.76 3.11 -3.34; Ni -3.41 -0.93 -3.49; Ta 4.58 0.55 2.21; N 1.09 3.55 3.67; Ta -1.32 -0.07 5.08; N -1.86 3.27 3.68; Ta 1.65 0.23 5.04; Si 0.10 -1.50 -5.24; N 0.85 -4.05 3.59; Ni -0.80 1.89 -5.08; Si 3.37 -2.48 -3.69; Ta 0.58 -2.40 5.02; Si -4.35 1.29 -3.35; Ni 4.25 -0.22 -3.75; Si 0.80 -4.27 -3.66; Ta -0.24 2.57 5.09; Si -2.49 0.39 -5.13; Ta 2.43 -4.74 2.06; Si 5.14 -1.45 -2.12; Ta -2.08 4.91 2.22; Ni -3.37 4.73 0.00; Si 2.65 0.38 -5.34; Ni 4.31 -3.70 -1.97; Ni 1.76 2.57 -5.16; Ni -6.03 -0.20 -0.15; Ni -5.21 3.20 0.19; N 4.89 -1.13 3.61; Si 2.60 -5.27 -2.00; Ta -2.39 -2.70 5.07; Ni 1.77 -3.04 -5.36; Ta -3.19 2.29 5.09; N 3.80 -3.76 3.58; Si 5.66 -3.18 -0.07; Si 0.05 4.07 -5.07; Ta 3.54 -2.10 5.03; Ni -0.78 -3.69 -5.33; Ni -6.02 1.87 -1.76; N 0.04 0.92 6.51; Ni -3.39 2.54 -5.05; Ta -4.27 -0.35 5.09; Ni 6.60 -0.84 -0.38; Si -2.59 5.91 -1.74; Ni -3.49 4.60 -3.41; N -4.80 3.00 3.65; Ta -6.12 1.97 2.20; N -1.03 -1.72 6.51; Si -5.14 4.12 -1.81; Ta 4.61 0.53 5.05; Ni -0.91 -0.20 -6.82; N 1.93 -1.43 6.47; Ni -6.03 -0.24 -3.38; N -5.85 0.33 3.67; Si 0.78 1.31 -6.79; Ni 4.05 -5.76 -0.21; Ta 6.49 -1.83 2.13; N -2.92 0.63 6.53; Ni 1.63 -0.90 -6.95; Ta -5.06 4.70 2.20; N 3.00 1.22 6.49; Ta 2.46 -4.74 5.01; Ta 5.42 -4.44 2.16; Ta -2.11 4.94 5.10; Si -1.77 -2.35 -6.87; N 1.12 3.56 6.53; N -1.84 3.27 6.54; Si -1.77 3.17 -6.70; Si 5.16 -1.51 -5.43; Ni -3.49 -0.88 -6.76; N -3.69 5.62 3.66; N 0.86 -4.05 6.47; Ni 6.82 -2.96 -2.03; Ni 6.77 -0.91 -3.74; N 2.74 -6.41 3.59; Ni 4.30 -3.70 -5.42; Si 2.63 -5.23 -5.41; Ni -5.96 1.87 -5.01; Ni 4.17 -5.80 -3.67; Si -7.48 2.93 0.04; Si -4.83 6.46 -0.07; Ta -1.30 -0.06 7.96; Ta 1.66 0.24 7.92; Si 5.84 -4.26 -3.68; Si -4.38 1.30 -6.71; Si -2.54 5.92 -5.05; N 4.89 -1.13 6.48; Ta -6.14 2.01 5.09; Si 3.32 -2.45 -7.12; Si -5.10 4.04 -5.08; Ni 4.18 -0.26 -7.12; Si 0.76 -4.33 -7.03; Ta 0.59 -2.40 7.93; Ta -0.23 2.58 7.97; N 3.81 -3.76 6.46; Si -7.02 3.13 -3.40; Ta 6.50 -1.80 5.03; N 6.81 -3.46 3.59; Ni -6.66 5.19 -0.06; Ta -5.06 4.65 5.08; Ta 4.37 -7.01 2.20; Si 8.20 -2.39 -0.05; Ta -3.87 7.30 2.20; Si 6.34 -5.74 0.08; Ni -0.83 1.93 -8.35; N -4.79 2.98 6.53; Ta 5.43 -4.44 5.03; Si -0.02 -1.43 -8.64; N -5.87 0.34 6.54; Si -2.53 0.39 -8.41; Ni -6.12 5.33 -3.47; Ni -3.48 4.62 -6.71; Si -4.44 6.81 -3.52; Si 5.11 -7.01 -1.96; Ta 2.74 2.88 7.96; Ta -3.19 2.29 7.99; Ta 3.54 -2.10 7.92; N -7.70 2.70 3.66; Si 2.45 0.44 -8.62; Ni 1.69 2.70 -8.43; Ni -6.04 -0.23 -6.69; Ta -4.26 -0.35 7.99; N 5.73 -6.10 3.64; Ni -8.64 2.43 -1.88; Ta 4.62 0.54 7.92; Ni 6.84 -3.03 -5.35; N -6.64 5.35 3.63; Si 7.50 -5.17 -1.94; Ni -3.36 2.54 -8.31; Ni 1.61 -3.06 -8.68; Ta -8.00 4.39 2.21; N -3.71 5.63 6.53; N 0.07 0.89 9.35; Ni -0.95 -3.62 -8.62; Si -0.04 4.18 -8.46; Si 8.45 -2.43 -3.60; N 2.74 -6.40 6.47; Ta 2.46 -4.74 7.91; N -1.01 -1.72 9.38; Ta -2.11 4.93 7.99; Ta 8.46 -4.11 2.09; N 1.97 -1.41 9.33; Ni 5.43 -7.97 0.13; Ta 4.36 -7.08 5.05; Ta -3.98 7.29 5.07; Ni 6.78 -0.94 -7.06; N -2.92 0.61 9.43; N 3.04 1.23 9.35; Ni 6.67 -6.48 -3.62; N 6.78 -3.46 6.47; Ni 4.26 -5.81 -7.07; Ni 9.23 -3.69 -1.78; N 1.14 3.55 9.39; Si -6.86 3.09 -6.76; N -1.87 3.27 9.43; Si 5.95 -4.31 -7.07; Ni -1.05 0.00 -10.16; N 0.85 -4.06 9.35; Si 5.14 -7.08 -5.33; Si 0.68 1.68 -10.10; Ta -6.14 2.00 7.97; Ni -8.52 2.52 -5.19; Si 5.21 -1.54 -8.82; N -5.56 7.98 3.61; Ta 6.50 -1.80 7.92; Ni 1.37 -0.63 -10.32; Ta -8.01 4.36 5.07; N -7.75 2.69 6.52; Ni -5.92 1.84 -8.44; Ni 4.36 -3.69 -8.82; Ni -6.02 5.30 -6.80; Si 2.66 -5.20 -8.74; Ta -5.07 4.65 7.96; Si -2.51 5.76 -8.45; Ta 5.42 -4.44 7.91; Si -5.02 4.02 -8.38; Si -4.35 6.79 -6.83; N 5.70 -6.10 6.49; N 4.87 -1.12 9.35; Ta 8.40 -4.14 5.03; Si 7.69 -5.21 -5.25; Si -1.89 -2.23 -10.26; Si -1.97 2.42 -10.22; N -6.67 5.34 6.50; Ni -3.61 -0.69 -10.10; N 3.80 -3.77 9.33; Ta 1.69 0.27 10.75; Ta -1.28 -0.04 10.85; Ni 3.89 -0.29 -10.24; N -4.80 2.99 9.40; Ta 0.65 -2.38 10.79; N -5.86 0.33 9.41; Si 3.04 -2.46 -10.38; Ta -0.25 2.53 10.81; Si 0.47 -4.42 -10.29; Si -4.39 1.57 -10.20; Si 8.49 -2.44 -7.00; Ni 9.37 -3.70 -5.24; Ta 4.34 -7.08 7.94; Ta -3.99 7.29 7.97; Ni -3.37 4.37 -10.14; Ni 6.94 -3.09 -8.71; N -3.73 5.64 9.41; Ta -3.24 2.30 10.90; Ta 3.56 -2.15 10.84; Ta 2.80 2.91 10.90; Ni 6.81 -6.50 -6.93; Ta -4.31 -0.43 10.88; N -5.60 7.97 6.50; Ta 4.60 0.54 10.81; Ni -6.11 -0.17 -10.14; N 6.75 -3.46 9.33; Ta 2.46 -4.78 10.78; Ta -8.03 4.36 7.93; Ni -8.39 2.44 -8.37; Ta -2.19 4.98 10.90; N 7.86 -0.84 9.36; Si 5.32 -7.16 -8.65; Ni 6.87 -0.88 -10.36; N -7.76 2.70 9.38; N 5.67 -6.09 9.34; Ni 4.40 -5.85 -10.27; Ni -5.87 4.01 -10.44; Ta -6.15 2.01 10.84; Ta -6.95 7.00 7.93; N -6.67 5.35 9.36; Ta 6.43 -1.78 10.82; Si -7.29 1.95 -10.31; Si 6.14 -4.39 -10.36; Ta 5.40 -4.45 10.76; Ta -5.12 4.67 10.84; Si -4.86 6.17 -10.28; Si 8.02 -5.45 -8.75; Ni 9.51 -3.72 -8.60; N -5.61 7.98 9.39; Si 8.56 -2.43 -10.33; Ta 4.34 -7.08 10.88; Ta -3.99 7.31 10.90; Ni 6.97 -6.78 -10.27; Ta -8.07 4.42 10.76; Ta -7.01 7.01 10.79"}, "run_times": ["relaxations with the learned potential PET-MAD, which propose the guest's sites, 3 runs (96 to 277 atoms): 122 to 985 s each on 16 vCPUs (AMD EPYC, Intel Xeon).", "r²SCAN relaxation, 2 runs (96 atoms): 135 to 144 s each on 8 vCPUs (AMD EPYC).", "r²SCAN single point, with a search for lower electronic states, in the DFT code, 2 runs (96 atoms): 330 to 654 s each on 8 vCPUs (AMD EPYC).", "PBEsol stresses of the perfect crystal, for its lattice, in the DFT code (8 atoms): 54 s on 16 vCPUs (AMD EPYC).", "PBEsol single point, with a search for lower electronic states, in the DFT code, 2 runs (96 atoms): 193 to 303 s each on 8 vCPUs (AMD EPYC).", "RPBE stresses of the perfect crystal, for its lattice, in the DFT code (8 atoms): 49 s on 16 vCPUs (AMD EPYC).", "RPBE single point, with a search for lower electronic states, in the DFT code, 2 runs (96 atoms): 214 to 293 s each on 8 vCPUs (AMD EPYC).", "r²SCAN relaxation, 9 runs (277 atoms): 597 to 1,016 s each on 16 vCPUs (AMD EPYC, Intel Xeon).", "r²SCAN relaxation, 13 runs (277 atoms): 25 to 51 s each on one H200.", "r²SCAN single point, with a search for lower electronic states, in the DFT code, 8 runs (277 atoms): 86 to 620 s each on one H200.", "PBEsol single point, with a search for lower electronic states, in the DFT code, 3 runs (277 atoms): 42 to 70 s each on one H200.", "RPBE single point, with a search for lower electronic states, in the DFT code, 3 runs (277 atoms): 50 to 83 s each on one H200.", "r²SCAN relaxation, 5 runs (277 atoms): 30 to 46 s each on one H100.", "r²SCAN single point, with a search for lower electronic states, in the DFT code, 3 runs (277 atoms): 613 to 773 s each on one H100.", "PBEsol single point, with a search for lower electronic states, in the DFT code, 3 runs (277 atoms): 75 to 87 s each on one H100.", "RPBE single point, with a search for lower electronic states, in the DFT code, 3 runs (277 atoms): 90 to 92 s each on one H100."]}